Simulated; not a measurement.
{"formula": "Y5MgPd6", "space_group": "Immm", "property": "Bader charges", "method": {"name": "r²SCAN, with Bader's analysis of the density", "program": "our DFT code", "known_error": "In our tests on over 100 crystals, our DFT code's and VASP's mean charges of an element differed by 0.01 e in the median, and by about 0.3 e at most, in perchlorates, where our DFT code's match a calculation with all the electrons."}, "notes": ["A Bader charge is not an oxidation state: in a salt it's usually smaller, and in an alloy it also counts how the atoms share the space.", "Our own script averages the atoms' charges, and gives any maximum of the density on a bond between two like atoms of a non-metal or metalloid to those atoms.", "Electrons between the atoms, as in an electride, count as an atom's unless the density has a maximum there."], "values": {"mean_charges_e": {"Y": 1.66, "Mg": 1.5, "Pd": -1.63}, "mean_basin_volumes_Å3": {"Y": 15.2, "Mg": 7.1, "Pd": 27.5}}, "structure": {"cell": {"a": 4.906, "b": 6.904, "c": 14.635}, "sites": [["Y", "2a", 0, 0, 0], ["Y", "4i", 0, 0, 0.3431], ["Y", "4j", 0.5, 0, 0.1702], ["Mg", "2d", 0.5, 0, 0.5], ["Pd", "4h", 0, 0.2629, 0.5], ["Pd", "8l", 0, 0.2486, 0.1667]], "relaxed_in": "r²SCAN", "starting_structure": "a calculated one from the Alexandria database"}, "ground_state": {"method": "r²SCAN", "program": "our DFT code", "energy_above_hull_meV_per_atom": 39, "magnetic_order": "none"}, "run_times": {"this_property": ["Our DFT code, r²SCAN single point with Bader charges (12 atoms, 360 k-points): 12 s on 16 vCPUs (AMD EPYC)."]}}